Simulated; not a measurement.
{"series": "In on the Al site of amorphous Al₂O₃ in a stack of Al₂O₃ on As-terminated In₀.₅Ga₀.₅As(001), by its depth at interface 1, the upper As-terminated (001) face of In₀.₅Ga₀.₅As under Al₂O₃", "what_changes": "its depth, and with it the local bonds and strain, and the potential of any built-in field, which in a glass is an accident of this small cell", "about": "These values are gathered from the members' own records, and the series may have further members that aren't given here. A pair of members is compared in the methods that have both. The methods disagree on it if two put it in opposite orders, each by more than any stated margin, and it's otherwise too close to tell if one is within that margin. Signs are counted likewise. A percentage is null where the mean size is within the margin. Agreement between methods doesn't show that they're right.", "quantities": [{"quantity": "the level 0/−1, in eV over the valence edge of In₀.₅Ga₀.₅As", "methods_and_checks": ["Plane-wave PAW DFT, with waves that fade out about a cutoff of 510 eV and end at 561, the one k-point (¼, ¼, ¼) and 0.01 eV of Gaussian smearing. The meta-GGA r²SCAN and the screened hybrid HSE06 each relaxed all the atoms, at a fixed lattice. Each cell is a periodic stack of 200 to 350 atoms or so, and a charge's images are corrected for in a model of layered dielectrics. Each charge has the lowest form that a search found near that site with the charge kept at the defect. Where a level lies outside the stack's gap, one of its charges is only metastable, and may lie several eV over a form that gives its carrier to the bands. A layer's band edges are calculated apart, in the same functional on a k-mesh, and lined up by the potential at its inner atoms. They are the bulk material's, and lack a thin layer's confinement, though a monolayer's are those of the lone sheet. A crystal's have r²SCAN's shift from spin–orbit coupling, which nothing else has, and a glass's lie in the tails of its bands. Against 10 measured levels of dangling bonds at Si and SiC under SiO₂, HSE06 was 0.58 eV off on average (28% of the gap). That failed our check, as it did no better between like cases than predicting no change. On Si its +1/0 levels were on average 0.31 eV too low (28%), and its 0/−1 levels 0.13 eV too high (12%). On SiC those of a C adatom over a second-layer C, which may not be the measured centre, were 2.01 eV too high (62%). Against 46 measured levels of main-group defects in bulk crystals, placed in the middle of such stacks' channels, HSE06 gave a value for 43, and was 0.13 eV off on average (7% of the gap). That missed our marks, but beat predicting no change between like cases. Against 24 measured levels of transition metals placed likewise, HSE06 was 0.18 eV off on average (13% of the gap). That passed our check. Against 9 measured levels in insulators, which are less surely assigned, HSE06 gave a value for 7, and was 0.54 eV off on average (8% of the insulator's calculated gap), mostly too low. That missed our marks, but beat predicting no change between like cases. Against 36 measured valence offsets at insulators, HSE06 was 0.73 eV off on average (36% of their size), mostly too low. That missed our marks, but beat predicting no change between like cases. HSE06's isotropic hyperfine couplings were a median of 22% from 9 measured ones. That missed our marks, but beat predicting no change between like cases. On Al₂O₃ on As-terminated In₀.₅Ga₀.₅As(001): Its faces' As was allowed to bond to the film's metal but not to O, which sets a large dipole. Seven As atoms there are threefold. In HSE06 the film's bands, and probably its defects' levels with them, lie 1.7 eV lower against the channel than on a cation-terminated (001) face, and the barrier for electrons is 1.1 eV in place of 2.8. Measured barriers are nearer the latter."], "members": [{"member": "0.2 Å into the amorphous Al₂O₃ from interface 1, the upper As-terminated (001) face of In₀.₅Ga₀.₅As under Al₂O₃ (at Al171, which was bonded to four O and one As)", "note": "In HSE06 these atoms have left their sites in the clean stack, by up to 1.6 Å: in charge 0, −1 and −2, In248. The energies and levels of such a charge include that rearrangement. In charge 0, −1 and −2 the atoms ended in different forms in HSE06 and r²SCAN, so part of their difference is one of structure. In a cell of twice the area, charge 0, −1 and −2 relaxed to other bonds, which is part of its change there.", "HSE06": 0.43, "HISS": 0.54, "TASK": 0.35, "r²SCAN": 0.25}, {"member": "0.4 Å into the amorphous Al₂O₃ from interface 1, the upper As-terminated (001) face of In₀.₅Ga₀.₅As under Al₂O₃ (at Al180, which was bonded to four O)", "note": "In HSE06 these two charges are never the lowest together. In HSE06 these atoms have left their sites in the clean stack, by up to 1.8 Å: in charge 0, In248; in charge −1 and −2, In248 and O246. The energies and levels of such a charge include that rearrangement. In HSE06's charge −1 the stack has rebonded well beyond the defect, and an atom over 5 Å away has moved by over 1 Å. Its energy and levels include that rearrangement. A cell of twice the area moves HSE06's energy of charge −1 by -0.20 eV and −2 by -0.20 eV, so the values aren't converged to better than that.", "HSE06": 0.69, "HISS": 1.01, "TASK": 0.8, "r²SCAN": 0.41}, {"member": "5.1 Å into the amorphous Al₂O₃ from interface 1, the upper As-terminated (001) face of In₀.₅Ga₀.₅As under Al₂O₃ (at Al123, which was bonded to five O)", "note": "In HSE06 these two charges are never the lowest together. In HSE06 these atoms have left their sites in the clean stack, by up to 1.8 Å: in charge −1 and −2, O212. The energies and levels of such a charge include that rearrangement. A cell of twice the area moves HSE06's energy of charge 0 by +0.28 eV and −2 by +0.31 eV, so the values aren't converged to better than that.", "HSE06": 1.21, "HISS": 1.53, "TASK": 1.43, "r²SCAN": 0.92}], "agreement": {"margin": 0.05, "HISS against HSE06": {"on_each_member's_sign": {"agree": 3, "disagree": 0}, "on_each_pair's_order": {"agree": 3, "disagree": 0}, "mean_difference": 0.25, "mean_absolute_difference_as_percent_of_the_mean_size": 32.2, "mean_absolute_difference_in_changes_between_members_as_percent_of_their_mean_size": 26.9}, "TASK against HSE06": {"on_each_member's_sign": {"agree": 3, "disagree": 0}, "on_each_pair's_order": {"agree": 3, "disagree": 0}, "mean_difference": 0.0833, "mean_absolute_difference_as_percent_of_the_mean_size": 17.6, "mean_absolute_difference_in_changes_between_members_as_percent_of_their_mean_size": 38.5}, "r²SCAN against HSE06": {"on_each_member's_sign": {"agree": 3, "disagree": 0}, "on_each_pair's_order": {"agree": 3, "disagree": 0}, "mean_difference": -0.25, "mean_absolute_difference_as_percent_of_the_mean_size": 32.2, "mean_absolute_difference_in_changes_between_members_as_percent_of_their_mean_size": 14.1}}}, {"quantity": "the level −1/−2, in eV over the valence edge of In₀.₅Ga₀.₅As", "methods_and_checks": ["Plane-wave PAW DFT, with waves that fade out about a cutoff of 510 eV and end at 561, the one k-point (¼, ¼, ¼) and 0.01 eV of Gaussian smearing. The meta-GGA r²SCAN and the screened hybrid HSE06 each relaxed all the atoms, at a fixed lattice. Each cell is a periodic stack of 200 to 350 atoms or so, and a charge's images are corrected for in a model of layered dielectrics. Each charge has the lowest form that a search found near that site with the charge kept at the defect. Where a level lies outside the stack's gap, one of its charges is only metastable, and may lie several eV over a form that gives its carrier to the bands. A layer's band edges are calculated apart, in the same functional on a k-mesh, and lined up by the potential at its inner atoms. They are the bulk material's, and lack a thin layer's confinement, though a monolayer's are those of the lone sheet. A crystal's have r²SCAN's shift from spin–orbit coupling, which nothing else has, and a glass's lie in the tails of its bands. Against 10 measured levels of dangling bonds at Si and SiC under SiO₂, HSE06 was 0.58 eV off on average (28% of the gap). That failed our check, as it did no better between like cases than predicting no change. On Si its +1/0 levels were on average 0.31 eV too low (28%), and its 0/−1 levels 0.13 eV too high (12%). On SiC those of a C adatom over a second-layer C, which may not be the measured centre, were 2.01 eV too high (62%). Against 46 measured levels of main-group defects in bulk crystals, placed in the middle of such stacks' channels, HSE06 gave a value for 43, and was 0.13 eV off on average (7% of the gap). That missed our marks, but beat predicting no change between like cases. Against 24 measured levels of transition metals placed likewise, HSE06 was 0.18 eV off on average (13% of the gap). That passed our check. Against 9 measured levels in insulators, which are less surely assigned, HSE06 gave a value for 7, and was 0.54 eV off on average (8% of the insulator's calculated gap), mostly too low. That missed our marks, but beat predicting no change between like cases. Against 36 measured valence offsets at insulators, HSE06 was 0.73 eV off on average (36% of their size), mostly too low. That missed our marks, but beat predicting no change between like cases. HSE06's isotropic hyperfine couplings were a median of 22% from 9 measured ones. That missed our marks, but beat predicting no change between like cases. On Al₂O₃ on As-terminated In₀.₅Ga₀.₅As(001): Its faces' As was allowed to bond to the film's metal but not to O, which sets a large dipole. Seven As atoms there are threefold. In HSE06 the film's bands, and probably its defects' levels with them, lie 1.7 eV lower against the channel than on a cation-terminated (001) face, and the barrier for electrons is 1.1 eV in place of 2.8. Measured barriers are nearer the latter."], "members": [{"member": "0.2 Å into the amorphous Al₂O₃ from interface 1, the upper As-terminated (001) face of In₀.₅Ga₀.₅As under Al₂O₃ (at Al171, which was bonded to four O and one As)", "note": "In HSE06 these atoms have left their sites in the clean stack, by up to 1.6 Å: in charge 0, −1 and −2, In248. The energies and levels of such a charge include that rearrangement. In charge 0, −1 and −2 the atoms ended in different forms in HSE06 and r²SCAN, so part of their difference is one of structure. In a cell of twice the area, charge 0, −1 and −2 relaxed to other bonds, which is part of its change there.", "HSE06": 0.6, "HISS": 0.75, "TASK": 0.55, "r²SCAN": 0.46}, {"member": "0.4 Å into the amorphous Al₂O₃ from interface 1, the upper As-terminated (001) face of In₀.₅Ga₀.₅As under Al₂O₃ (at Al180, which was bonded to four O)", "note": "In HSE06 these two charges are never the lowest together. In HSE06 these atoms have left their sites in the clean stack, by up to 1.8 Å: in charge 0, In248; in charge −1 and −2, In248 and O246. The energies and levels of such a charge include that rearrangement. In HSE06's charge −1 the stack has rebonded well beyond the defect, and an atom over 5 Å away has moved by over 1 Å. Its energy and levels include that rearrangement. A cell of twice the area moves HSE06's energy of charge −1 by -0.20 eV and −2 by -0.20 eV, so the values aren't converged to better than that.", "HSE06": 0.13, "HISS": 0.23, "TASK": 0.0, "r²SCAN": -0.03}, {"member": "5.1 Å into the amorphous Al₂O₃ from interface 1, the upper As-terminated (001) face of In₀.₅Ga₀.₅As under Al₂O₃ (at Al123, which was bonded to five O)", "note": "In HSE06 these two charges are never the lowest together. In HSE06 these atoms have left their sites in the clean stack, by up to 1.8 Å: in charge −1 and −2, O212. The energies and levels of such a charge include that rearrangement. A cell of twice the area moves HSE06's energy of charge 0 by +0.28 eV and −2 by +0.31 eV, so the values aren't converged to better than that.", "HSE06": 0.36, "HISS": 0.51, "TASK": 0.16, "r²SCAN": 0.19}], "agreement": {"margin": 0.05, "HISS against HSE06": {"on_each_member's_sign": {"agree": 3, "disagree": 0}, "on_each_pair's_order": {"agree": 3, "disagree": 0}, "mean_difference": 0.133, "mean_absolute_difference_as_percent_of_the_mean_size": 36.7, "mean_absolute_difference_in_changes_between_members_as_percent_of_their_mean_size": 10.6}, "TASK against HSE06": {"on_each_member's_sign": {"agree": 2, "disagree": 0, "too_close_to_tell": 1}, "on_each_pair's_order": {"agree": 3, "disagree": 0}, "mean_difference": -0.127, "mean_absolute_difference_as_percent_of_the_mean_size": 34.9, "mean_absolute_difference_in_changes_between_members_as_percent_of_their_mean_size": 31.9}, "r²SCAN against HSE06": {"on_each_member's_sign": {"agree": 2, "disagree": 0, "too_close_to_tell": 1}, "on_each_pair's_order": {"agree": 3, "disagree": 0}, "mean_difference": -0.157, "mean_absolute_difference_as_percent_of_the_mean_size": 43.1, "mean_absolute_difference_in_changes_between_members_as_percent_of_their_mean_size": 6.4}}}, {"quantity": "the formation energy of charge 0, in eV, with atoms exchanged with their elements", "methods_and_checks": ["Plane-wave PAW DFT, with waves that fade out about a cutoff of 510 eV and end at 561, the one k-point (¼, ¼, ¼) and 0.01 eV of Gaussian smearing. The meta-GGA r²SCAN and the screened hybrid HSE06 each relaxed all the atoms, at a fixed lattice. Each cell is a periodic stack of 200 to 350 atoms or so, and a charge's images are corrected for in a model of layered dielectrics. Each charge has the lowest form that a search found near that site with the charge kept at the defect. Where a level lies outside the stack's gap, one of its charges is only metastable, and may lie several eV over a form that gives its carrier to the bands. A layer's band edges are calculated apart, in the same functional on a k-mesh, and lined up by the potential at its inner atoms. They are the bulk material's, and lack a thin layer's confinement, though a monolayer's are those of the lone sheet. A crystal's have r²SCAN's shift from spin–orbit coupling, which nothing else has, and a glass's lie in the tails of its bands. Against 10 measured levels of dangling bonds at Si and SiC under SiO₂, HSE06 was 0.58 eV off on average (28% of the gap). That failed our check, as it did no better between like cases than predicting no change. On Si its +1/0 levels were on average 0.31 eV too low (28%), and its 0/−1 levels 0.13 eV too high (12%). On SiC those of a C adatom over a second-layer C, which may not be the measured centre, were 2.01 eV too high (62%). Against 46 measured levels of main-group defects in bulk crystals, placed in the middle of such stacks' channels, HSE06 gave a value for 43, and was 0.13 eV off on average (7% of the gap). That missed our marks, but beat predicting no change between like cases. Against 24 measured levels of transition metals placed likewise, HSE06 was 0.18 eV off on average (13% of the gap). That passed our check. Against 9 measured levels in insulators, which are less surely assigned, HSE06 gave a value for 7, and was 0.54 eV off on average (8% of the insulator's calculated gap), mostly too low. That missed our marks, but beat predicting no change between like cases. Against 36 measured valence offsets at insulators, HSE06 was 0.73 eV off on average (36% of their size), mostly too low. That missed our marks, but beat predicting no change between like cases. HSE06's isotropic hyperfine couplings were a median of 22% from 9 measured ones. That missed our marks, but beat predicting no change between like cases. On Al₂O₃ on As-terminated In₀.₅Ga₀.₅As(001): Its faces' As was allowed to bond to the film's metal but not to O, which sets a large dipole. Seven As atoms there are threefold. In HSE06 the film's bands, and probably its defects' levels with them, lie 1.7 eV lower against the channel than on a cation-terminated (001) face, and the barrier for electrons is 1.1 eV in place of 2.8. Measured barriers are nearer the latter."], "members": [{"member": "0.2 Å into the amorphous Al₂O₃ from interface 1, the upper As-terminated (001) face of In₀.₅Ga₀.₅As under Al₂O₃ (at Al171, which was bonded to four O and one As)", "note": "In HSE06 these atoms have left their sites in the clean stack, by up to 1.6 Å: in charge 0, −1 and −2, In248. The energies and levels of such a charge include that rearrangement. In charge 0, −1 and −2 the atoms ended in different forms in HSE06 and r²SCAN, so part of their difference is one of structure. In a cell of twice the area, charge 0, −1 and −2 relaxed to other bonds, which is part of its change there.", "HSE06": 2.77, "HISS": 2.92, "r²SCAN": 2.67}, {"member": "0.4 Å into the amorphous Al₂O₃ from interface 1, the upper As-terminated (001) face of In₀.₅Ga₀.₅As under Al₂O₃ (at Al180, which was bonded to four O)", "note": "In HSE06 these atoms have left their sites in the clean stack, by up to 1.8 Å: in charge 0, In248; in charge −1 and −2, In248 and O246. The energies and levels of such a charge include that rearrangement. In HSE06's charge −1 the stack has rebonded well beyond the defect, and an atom over 5 Å away has moved by over 1 Å. Its energy and levels include that rearrangement. A cell of twice the area moves HSE06's energy of charge −1 by -0.20 eV and −2 by -0.20 eV, so the values aren't converged to better than that.", "HSE06": 3.58, "HISS": 3.71, "r²SCAN": 3.56}, {"member": "1.3 Å into the amorphous Al₂O₃ from interface 1, the upper As-terminated (001) face of In₀.₅Ga₀.₅As under Al₂O₃ (at Al117, which was bonded to four O)", "HSE06": 2.95, "HISS": 3.07, "r²SCAN": 2.81}, {"member": "5.1 Å into the amorphous Al₂O₃ from interface 1, the upper As-terminated (001) face of In₀.₅Ga₀.₅As under Al₂O₃ (at Al123, which was bonded to five O)", "note": "In HSE06 these atoms have left their sites in the clean stack, by up to 1.8 Å: in charge −1 and −2, O212. The energies and levels of such a charge include that rearrangement. A cell of twice the area moves HSE06's energy of charge 0 by +0.28 eV and −2 by +0.31 eV, so the values aren't converged to better than that.", "HSE06": 4.22, "HISS": 4.31, "r²SCAN": 4.11}], "agreement": {"margin": 0.05, "all methods": {"on_each_member's_sign": {"agree": 4, "disagree": 0}, "on_each_pair's_order": {"agree": 6, "disagree": 0}}, "HISS against HSE06": {"on_each_member's_sign": {"agree": 4, "disagree": 0}, "on_each_pair's_order": {"agree": 6, "disagree": 0}, "mean_difference": 0.122, "mean_absolute_difference_as_percent_of_the_mean_size": 3.6, "mean_absolute_difference_in_changes_between_members_as_percent_of_their_mean_size": 3.8}, "r²SCAN against HSE06": {"on_each_member's_sign": {"agree": 4, "disagree": 0}, "on_each_pair's_order": {"agree": 6, "disagree": 0}, "mean_difference": -0.0925, "mean_absolute_difference_as_percent_of_the_mean_size": 2.7, "mean_absolute_difference_in_changes_between_members_as_percent_of_their_mean_size": 7.4}}}, {"quantity": "the formation energy of charge −1, in eV, with atoms exchanged with their elements and the Fermi level at the valence edge of In₀.₅Ga₀.₅As", "methods_and_checks": ["Plane-wave PAW DFT, with waves that fade out about a cutoff of 510 eV and end at 561, the one k-point (¼, ¼, ¼) and 0.01 eV of Gaussian smearing. The meta-GGA r²SCAN and the screened hybrid HSE06 each relaxed all the atoms, at a fixed lattice. Each cell is a periodic stack of 200 to 350 atoms or so, and a charge's images are corrected for in a model of layered dielectrics. Each charge has the lowest form that a search found near that site with the charge kept at the defect. Where a level lies outside the stack's gap, one of its charges is only metastable, and may lie several eV over a form that gives its carrier to the bands. A layer's band edges are calculated apart, in the same functional on a k-mesh, and lined up by the potential at its inner atoms. They are the bulk material's, and lack a thin layer's confinement, though a monolayer's are those of the lone sheet. A crystal's have r²SCAN's shift from spin–orbit coupling, which nothing else has, and a glass's lie in the tails of its bands. Against 10 measured levels of dangling bonds at Si and SiC under SiO₂, HSE06 was 0.58 eV off on average (28% of the gap). That failed our check, as it did no better between like cases than predicting no change. On Si its +1/0 levels were on average 0.31 eV too low (28%), and its 0/−1 levels 0.13 eV too high (12%). On SiC those of a C adatom over a second-layer C, which may not be the measured centre, were 2.01 eV too high (62%). Against 46 measured levels of main-group defects in bulk crystals, placed in the middle of such stacks' channels, HSE06 gave a value for 43, and was 0.13 eV off on average (7% of the gap). That missed our marks, but beat predicting no change between like cases. Against 24 measured levels of transition metals placed likewise, HSE06 was 0.18 eV off on average (13% of the gap). That passed our check. Against 9 measured levels in insulators, which are less surely assigned, HSE06 gave a value for 7, and was 0.54 eV off on average (8% of the insulator's calculated gap), mostly too low. That missed our marks, but beat predicting no change between like cases. Against 36 measured valence offsets at insulators, HSE06 was 0.73 eV off on average (36% of their size), mostly too low. That missed our marks, but beat predicting no change between like cases. HSE06's isotropic hyperfine couplings were a median of 22% from 9 measured ones. That missed our marks, but beat predicting no change between like cases. On Al₂O₃ on As-terminated In₀.₅Ga₀.₅As(001): Its faces' As was allowed to bond to the film's metal but not to O, which sets a large dipole. Seven As atoms there are threefold. In HSE06 the film's bands, and probably its defects' levels with them, lie 1.7 eV lower against the channel than on a cation-terminated (001) face, and the barrier for electrons is 1.1 eV in place of 2.8. Measured barriers are nearer the latter."], "members": [{"member": "0.2 Å into the amorphous Al₂O₃ from interface 1, the upper As-terminated (001) face of In₀.₅Ga₀.₅As under Al₂O₃ (at Al171, which was bonded to four O and one As)", "note": "In HSE06 these atoms have left their sites in the clean stack, by up to 1.6 Å: in charge 0, −1 and −2, In248. The energies and levels of such a charge include that rearrangement. In charge 0, −1 and −2 the atoms ended in different forms in HSE06 and r²SCAN, so part of their difference is one of structure. In a cell of twice the area, charge 0, −1 and −2 relaxed to other bonds, which is part of its change there.", "HSE06": 3.2, "HISS": 3.46, "r²SCAN": 2.92}, {"member": "0.4 Å into the amorphous Al₂O₃ from interface 1, the upper As-terminated (001) face of In₀.₅Ga₀.₅As under Al₂O₃ (at Al180, which was bonded to four O)", "note": "In HSE06 these atoms have left their sites in the clean stack, by up to 1.8 Å: in charge 0, In248; in charge −1 and −2, In248 and O246. The energies and levels of such a charge include that rearrangement. In HSE06's charge −1 the stack has rebonded well beyond the defect, and an atom over 5 Å away has moved by over 1 Å. Its energy and levels include that rearrangement. A cell of twice the area moves HSE06's energy of charge −1 by -0.20 eV and −2 by -0.20 eV, so the values aren't converged to better than that.", "HSE06": 4.27, "HISS": 4.72, "r²SCAN": 3.97}, {"member": "5.1 Å into the amorphous Al₂O₃ from interface 1, the upper As-terminated (001) face of In₀.₅Ga₀.₅As under Al₂O₃ (at Al123, which was bonded to five O)", "note": "In HSE06 these atoms have left their sites in the clean stack, by up to 1.8 Å: in charge −1 and −2, O212. The energies and levels of such a charge include that rearrangement. A cell of twice the area moves HSE06's energy of charge 0 by +0.28 eV and −2 by +0.31 eV, so the values aren't converged to better than that.", "HSE06": 5.43, "HISS": 5.84, "r²SCAN": 5.03}], "agreement": {"margin": 0.05, "all methods": {"on_each_member's_sign": {"agree": 3, "disagree": 0}, "on_each_pair's_order": {"agree": 3, "disagree": 0}}, "HISS against HSE06": {"on_each_member's_sign": {"agree": 3, "disagree": 0}, "on_each_pair's_order": {"agree": 3, "disagree": 0}, "mean_difference": 0.373, "mean_absolute_difference_as_percent_of_the_mean_size": 8.7, "mean_absolute_difference_in_changes_between_members_as_percent_of_their_mean_size": 8.5}, "r²SCAN against HSE06": {"on_each_member's_sign": {"agree": 3, "disagree": 0}, "on_each_pair's_order": {"agree": 3, "disagree": 0}, "mean_difference": -0.327, "mean_absolute_difference_as_percent_of_the_mean_size": 7.6, "mean_absolute_difference_in_changes_between_members_as_percent_of_their_mean_size": 5.4}}}, {"quantity": "the formation energy of charge −2, in eV, with atoms exchanged with their elements and the Fermi level at the valence edge of In₀.₅Ga₀.₅As", "methods_and_checks": ["Plane-wave PAW DFT, with waves that fade out about a cutoff of 510 eV and end at 561, the one k-point (¼, ¼, ¼) and 0.01 eV of Gaussian smearing. The meta-GGA r²SCAN and the screened hybrid HSE06 each relaxed all the atoms, at a fixed lattice. Each cell is a periodic stack of 200 to 350 atoms or so, and a charge's images are corrected for in a model of layered dielectrics. Each charge has the lowest form that a search found near that site with the charge kept at the defect. Where a level lies outside the stack's gap, one of its charges is only metastable, and may lie several eV over a form that gives its carrier to the bands. A layer's band edges are calculated apart, in the same functional on a k-mesh, and lined up by the potential at its inner atoms. They are the bulk material's, and lack a thin layer's confinement, though a monolayer's are those of the lone sheet. A crystal's have r²SCAN's shift from spin–orbit coupling, which nothing else has, and a glass's lie in the tails of its bands. Against 10 measured levels of dangling bonds at Si and SiC under SiO₂, HSE06 was 0.58 eV off on average (28% of the gap). That failed our check, as it did no better between like cases than predicting no change. On Si its +1/0 levels were on average 0.31 eV too low (28%), and its 0/−1 levels 0.13 eV too high (12%). On SiC those of a C adatom over a second-layer C, which may not be the measured centre, were 2.01 eV too high (62%). Against 46 measured levels of main-group defects in bulk crystals, placed in the middle of such stacks' channels, HSE06 gave a value for 43, and was 0.13 eV off on average (7% of the gap). That missed our marks, but beat predicting no change between like cases. Against 24 measured levels of transition metals placed likewise, HSE06 was 0.18 eV off on average (13% of the gap). That passed our check. Against 9 measured levels in insulators, which are less surely assigned, HSE06 gave a value for 7, and was 0.54 eV off on average (8% of the insulator's calculated gap), mostly too low. That missed our marks, but beat predicting no change between like cases. Against 36 measured valence offsets at insulators, HSE06 was 0.73 eV off on average (36% of their size), mostly too low. That missed our marks, but beat predicting no change between like cases. HSE06's isotropic hyperfine couplings were a median of 22% from 9 measured ones. That missed our marks, but beat predicting no change between like cases. On Al₂O₃ on As-terminated In₀.₅Ga₀.₅As(001): Its faces' As was allowed to bond to the film's metal but not to O, which sets a large dipole. Seven As atoms there are threefold. In HSE06 the film's bands, and probably its defects' levels with them, lie 1.7 eV lower against the channel than on a cation-terminated (001) face, and the barrier for electrons is 1.1 eV in place of 2.8. Measured barriers are nearer the latter."], "members": [{"member": "0.2 Å into the amorphous Al₂O₃ from interface 1, the upper As-terminated (001) face of In₀.₅Ga₀.₅As under Al₂O₃ (at Al171, which was bonded to four O and one As)", "note": "In HSE06 these atoms have left their sites in the clean stack, by up to 1.6 Å: in charge 0, −1 and −2, In248. The energies and levels of such a charge include that rearrangement. In charge 0, −1 and −2 the atoms ended in different forms in HSE06 and r²SCAN, so part of their difference is one of structure. In a cell of twice the area, charge 0, −1 and −2 relaxed to other bonds, which is part of its change there.", "HSE06": 3.8, "HISS": 4.22, "r²SCAN": 3.39}, {"member": "0.4 Å into the amorphous Al₂O₃ from interface 1, the upper As-terminated (001) face of In₀.₅Ga₀.₅As under Al₂O₃ (at Al180, which was bonded to four O)", "note": "In HSE06 these atoms have left their sites in the clean stack, by up to 1.8 Å: in charge 0, In248; in charge −1 and −2, In248 and O246. The energies and levels of such a charge include that rearrangement. In HSE06's charge −1 the stack has rebonded well beyond the defect, and an atom over 5 Å away has moved by over 1 Å. Its energy and levels include that rearrangement. A cell of twice the area moves HSE06's energy of charge −1 by -0.20 eV and −2 by -0.20 eV, so the values aren't converged to better than that.", "HSE06": 4.4, "HISS": 4.95, "r²SCAN": 3.94}, {"member": "5.1 Å into the amorphous Al₂O₃ from interface 1, the upper As-terminated (001) face of In₀.₅Ga₀.₅As under Al₂O₃ (at Al123, which was bonded to five O)", "note": "In HSE06 these atoms have left their sites in the clean stack, by up to 1.8 Å: in charge −1 and −2, O212. The energies and levels of such a charge include that rearrangement. A cell of twice the area moves HSE06's energy of charge 0 by +0.28 eV and −2 by +0.31 eV, so the values aren't converged to better than that.", "HSE06": 5.79, "HISS": 6.35, "r²SCAN": 5.22}], "agreement": {"margin": 0.05, "all methods": {"on_each_member's_sign": {"agree": 3, "disagree": 0}, "on_each_pair's_order": {"agree": 3, "disagree": 0}}, "HISS against HSE06": {"on_each_member's_sign": {"agree": 3, "disagree": 0}, "on_each_pair's_order": {"agree": 3, "disagree": 0}, "mean_difference": 0.51, "mean_absolute_difference_as_percent_of_the_mean_size": 10.9, "mean_absolute_difference_in_changes_between_members_as_percent_of_their_mean_size": 7.0}, "r²SCAN against HSE06": {"on_each_member's_sign": {"agree": 3, "disagree": 0}, "on_each_pair's_order": {"agree": 3, "disagree": 0}, "mean_difference": -0.48, "mean_absolute_difference_as_percent_of_the_mean_size": 10.3, "mean_absolute_difference_in_changes_between_members_as_percent_of_their_mean_size": 8.0}}}, {"quantity": "the level 0/−2, in eV over the valence edge of In₀.₅Ga₀.₅As", "methods_and_checks": ["Plane-wave PAW DFT, with waves that fade out about a cutoff of 510 eV and end at 561, the one k-point (¼, ¼, ¼) and 0.01 eV of Gaussian smearing. The meta-GGA r²SCAN and the screened hybrid HSE06 each relaxed all the atoms, at a fixed lattice. Each cell is a periodic stack of 200 to 350 atoms or so, and a charge's images are corrected for in a model of layered dielectrics. Each charge has the lowest form that a search found near that site with the charge kept at the defect. Where a level lies outside the stack's gap, one of its charges is only metastable, and may lie several eV over a form that gives its carrier to the bands. A layer's band edges are calculated apart, in the same functional on a k-mesh, and lined up by the potential at its inner atoms. They are the bulk material's, and lack a thin layer's confinement, though a monolayer's are those of the lone sheet. A crystal's have r²SCAN's shift from spin–orbit coupling, which nothing else has, and a glass's lie in the tails of its bands. Against 10 measured levels of dangling bonds at Si and SiC under SiO₂, HSE06 was 0.58 eV off on average (28% of the gap). That failed our check, as it did no better between like cases than predicting no change. On Si its +1/0 levels were on average 0.31 eV too low (28%), and its 0/−1 levels 0.13 eV too high (12%). On SiC those of a C adatom over a second-layer C, which may not be the measured centre, were 2.01 eV too high (62%). Against 46 measured levels of main-group defects in bulk crystals, placed in the middle of such stacks' channels, HSE06 gave a value for 43, and was 0.13 eV off on average (7% of the gap). That missed our marks, but beat predicting no change between like cases. Against 24 measured levels of transition metals placed likewise, HSE06 was 0.18 eV off on average (13% of the gap). That passed our check. Against 9 measured levels in insulators, which are less surely assigned, HSE06 gave a value for 7, and was 0.54 eV off on average (8% of the insulator's calculated gap), mostly too low. That missed our marks, but beat predicting no change between like cases. Against 36 measured valence offsets at insulators, HSE06 was 0.73 eV off on average (36% of their size), mostly too low. That missed our marks, but beat predicting no change between like cases. HSE06's isotropic hyperfine couplings were a median of 22% from 9 measured ones. That missed our marks, but beat predicting no change between like cases. On Al₂O₃ on As-terminated In₀.₅Ga₀.₅As(001): Its faces' As was allowed to bond to the film's metal but not to O, which sets a large dipole. Seven As atoms there are threefold. In HSE06 the film's bands, and probably its defects' levels with them, lie 1.7 eV lower against the channel than on a cation-terminated (001) face, and the barrier for electrons is 1.1 eV in place of 2.8. Measured barriers are nearer the latter."], "members": [{"member": "0.4 Å into the amorphous Al₂O₃ from interface 1, the upper As-terminated (001) face of In₀.₅Ga₀.₅As under Al₂O₃ (at Al180, which was bonded to four O)", "note": "In HSE06 these atoms have left their sites in the clean stack, by up to 1.8 Å: in charge 0, In248; in charge −1 and −2, In248 and O246. The energies and levels of such a charge include that rearrangement. In HSE06's charge −1 the stack has rebonded well beyond the defect, and an atom over 5 Å away has moved by over 1 Å. Its energy and levels include that rearrangement. A cell of twice the area moves HSE06's energy of charge −1 by -0.20 eV and −2 by -0.20 eV, so the values aren't converged to better than that.", "HSE06": 0.41, "HISS": 0.62, "TASK": 0.4, "r²SCAN": 0.19}, {"member": "5.1 Å into the amorphous Al₂O₃ from interface 1, the upper As-terminated (001) face of In₀.₅Ga₀.₅As under Al₂O₃ (at Al123, which was bonded to five O)", "note": "In HSE06 these atoms have left their sites in the clean stack, by up to 1.8 Å: in charge −1 and −2, O212. The energies and levels of such a charge include that rearrangement. A cell of twice the area moves HSE06's energy of charge 0 by +0.28 eV and −2 by +0.31 eV, so the values aren't converged to better than that.", "HSE06": 0.78, "HISS": 1.02, "TASK": 0.79, "r²SCAN": 0.56}], "agreement": {"margin": 0.05, "HISS against HSE06": {"on_each_member's_sign": {"agree": 2, "disagree": 0}, "on_each_pair's_order": {"agree": 1, "disagree": 0}, "mean_difference": 0.225, "mean_absolute_difference_as_percent_of_the_mean_size": 37.8, "mean_absolute_difference_in_changes_between_members_as_percent_of_their_mean_size": 8.1}, "TASK against HSE06": {"on_each_member's_sign": {"agree": 2, "disagree": 0}, "on_each_pair's_order": {"agree": 1, "disagree": 0}, "mean_difference": 0.0, "mean_absolute_difference_as_percent_of_the_mean_size": 1.7, "mean_absolute_difference_in_changes_between_members_as_percent_of_their_mean_size": 5.4}, "r²SCAN against HSE06": {"on_each_member's_sign": {"agree": 2, "disagree": 0}, "on_each_pair's_order": {"agree": 1, "disagree": 0}, "mean_difference": -0.22, "mean_absolute_difference_as_percent_of_the_mean_size": 37.0, "mean_absolute_difference_in_changes_between_members_as_percent_of_their_mean_size": 0.0}}}]}